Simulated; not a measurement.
{"formula": "KTl3V2Cl9", "space_group": "C2/m", "property": "refractive index and optical absorption", "method": {"name": "r²SCAN+U+rVV10 by independent particles, moved to HSE06's gap, without excitons, local fields, phonons or spin–orbit coupling", "program": "dft", "known_error": "We have no test on magnets, and in our tests on 54 other crystals with direct gaps over 1.2 eV, it missed the refractive index measured below the gap by 3% on average."}, "notes": ["In a magnet one shift for all transitions is crude, and those within an ion's own shell, which colour many such crystals, are missing. If p, d or f levels of Tl form a band edge, spin–orbit coupling mixes them, which can brighten a weak or forbidden transition, though not one that parity forbids, and can shrink the spread between polarisations.", "HSE06 can hold up moments and open a false gap in a compound that is really a metal, as many with one d electron or a mixed valence are.", "The onsets share the error of HSE06's gap. In our tests on 44 magnetic insulators of 3d metals, HSE06 missed the measured gap, mostly an edge of absorption, by 0.7 eV on average, and was usually too wide.", "The remaining notes are on the crystal's structure and ground state.", "In our tests on five chlorides and bromides, the gap in r²SCAN with a U was up to 1.5 eV too narrow.", "r²SCAN+U+rVV10 can choose the wrong magnetic order, or give one to a crystal that really has none.", "With a U, an order of the d orbitals can distort a crystal far more than it really does."], "caution": "Some of these results are doubtful; see the notes after them.", "values": {"refractive_index_at_long_wavelengths": 2.95, "electronic_permittivity": 8.69, "refractive_index_at_589_nm": 2.01, "refractive_index_at_589_nm_by_polarisation": {"at 32° from c": 1.91, "along b": 2.05, "at 31° from a": 2.06}, "birefringence_at_long_wavelengths": 2.279, "birefringence_at_589_nm": 0.147, "abbe_number": null, "onset_of_direct_absorption_at_1_per_μm_eV": 0.38, "onset_above_band_gap_eV": 0.03, "onset_of_direct_absorption_at_10_per_μm_eV": 0.39, "direct_absorption_at_589_nm_per_μm": 0, "efficiency_of_an_ideal_solar_cell_0.5_μm_thick_by_direct_absorption_percent": 1.1}, "structure": {"cell": {"a": 12.034, "b": 7.023, "c": 9.85, "beta": 90.72}, "sites": [["K", "2a", 0, 0, 0], ["Tl", "2c", 0, 0, 0.5], ["Tl", "4i", 0.324, 0, 0.7676], ["V", "4i", 0.335, 0, 0.3486], ["Cl", "2d", 0, 0.5, 0.5], ["Cl", "4f", 0.25, 0.25, 0.5], ["Cl", "4i", 0.1686, 0, 0.2224], ["Cl", "8j", 0.0875, 0.2544, 0.7834]], "relaxed_in": "r²SCAN+U+rVV10 (U = 1 eV on V)", "starting_structure": "a calculated one from the Alexandria database"}, "ground_state": {"method": "r²SCAN+U+rVV10", "program": "dft", "energy_above_hull_meV_per_atom": 60, "magnetic_order": "antiferromagnetic"}, "notes_on_the_results": {"notes": ["Every transition is moved up by 0.18 eV, which makes the least direct gap 0.38 eV, as in HSE06. The band gap in HSE06 is 0.34 eV, and without phonons nothing is absorbed between the two.", "The transition across r²SCAN+U+rVV10's least direct gap is weak: its Kane energy 2|p|²/m is 0.05 eV, as a mean over polarisations. No transition at that point up to 3.0 eV higher has a mean Kane energy of 1 eV. But absorption is strong just above that gap, so the transition across the least direct gap doesn't describe the edge.", "Some polarisation reaches 1 per μm at 0.38 eV, but from 0.91 to 2.26 eV none does, and only at 2.51 eV do they all. The first polarisation lies at 38° from a and the last at 4° from c, 56° apart. In between, the strongest absorption falls back to 0.00 per μm, at 0.71 eV.", "Up to 7 eV, the mean ε₂, smoothed by 0.1 eV, has a peak of 0.58 at 2.5 eV.", "The mean index doesn't rise from 656 nm to 486, where it is 1.96 and 1.90, so it has no Abbe number.", "Sunlight (AM1.5G) offers 68.0 mA/cm² above the band gap of 0.34 eV, of which a film 500 nm thick on a mirror, with no reflection at its front, absorbs 15.6. With only the radiative loss of a perfect absorber with that gap, a film's efficiency would be 1.1%.", "Where absorption is strong near so narrow a direct gap, a small error in that gap changes the index greatly, even at long wavelengths. So the index, the permittivity and any birefringence may be far off.", "A weaker band lies below the main absorption, and the onset at 1 per μm may be either's.", "The remaining notes are on the crystal's structure and ground state.", "The crystal's relaxation began in space group P-3m1 with 15 atoms in the primitive cell, and didn't keep that symmetry.", "The ground state's band edges weren't searched for again with spin–orbit coupling, so its gap with that may be too wide."]}, "run_times": {"this_property": ["HSE06 single point with band energies, 3 runs (30 atoms, 10 k-points, spin-polarised): from 79 s to 3.0 min (both of those: bands at 6 k-points) on 32 vCPUs (Intel Xeon), summing to 6.0 min.", "PBEsol+U single point, 2 runs (30 atoms, 6 k-points, spin-polarised): 27 to 38 s each on 4 vCPUs (Intel Xeon).", "PBEsol+U search for the lowest filling of the orbitals (30 atoms, 6 k-points, spin-polarised, light settings): 17 min on 4 vCPUs (Intel Xeon).", "r²SCAN+U+rVV10 single point with independent-particle optics (30 atoms, 128 k-points, 305 bands, k·p interpolation between the k-points, spin-polarised): 7.9 min on 16 vCPUs (Intel Xeon).", "r²SCAN+U+rVV10 single point with independent-particle optics (30 atoms, 128 k-points, 1 k-point for the optics, 58 empty bands, spin-polarised): 3.3 min on 16 vCPUs (Intel Xeon).", "Together these used 7.4 vCPU-hours."]}}